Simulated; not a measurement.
{"formula": "CsNaLaF5", "space_group": "C2/c", "property": "refractive index and optical absorption", "method": {"name": "r²SCAN by independent particles, moved to HSE06's gap, without excitons, local fields, phonons or spin–orbit coupling", "program": "dft", "known_error": "In our tests on 54 crystals with direct gaps over 1.2 eV, it missed the refractive index measured below the gap by 3% on average, while Abbe numbers were about a quarter too high, and absorption near the edge was often only half the measured."}, "notes": ["r²SCAN misplaces the f levels of La, so the transitions from or to them are unreliable.", "The onsets rest on HSE06's gap, which is too narrow in such halides, and leave out excitons, which lower a real edge and so take back part of that error. In our tests on five, that gap lay from 1.5 eV under the measured edge of absorption to 0.3 above it.", "The remaining notes are on the crystal's structure and ground state.", "The gap of a halide in r²SCAN is typically 25 to 35% too narrow, by our tests."], "values": {"refractive_index_at_long_wavelengths": 1.4, "electronic_permittivity": 1.97, "refractive_index_at_589_nm": 1.41, "refractive_index_at_589_nm_by_polarisation": {"at 11° from c": 1.4, "along b": 1.42, "at 34° from a": 1.42}, "birefringence_at_long_wavelengths": 0.017, "birefringence_at_589_nm": 0.018, "abbe_number": 79, "onset_of_direct_absorption_at_1_per_μm_eV": 8.37, "onset_above_band_gap_eV": 0.34, "onset_of_direct_absorption_at_10_per_μm_eV": 9.1, "direct_absorption_at_589_nm_per_μm": 0, "efficiency_of_an_ideal_solar_cell_0.5_μm_thick_by_direct_absorption_percent": 0.0}, "structure": {"cell": {"a": 8.067, "b": 11.132, "c": 8.938, "beta": 112.83}, "sites": [["Cs", "4e", 0, 0.3354, 0.25], ["Na", "4e", 0, 0.6855, 0.25], ["La", "4a", 0, 0, 0], ["F", "4e", 0, 0.0677, 0.25], ["F", "8f", 0.091, 0.1919, 0.6012], ["F", "8f", 0.2021, 0.4416, 0.9073]], "relaxed_in": "r²SCAN", "starting_structure": "a calculated one from the Alexandria database"}, "ground_state": {"method": "r²SCAN", "program": "dft", "energy_above_hull_meV_per_atom": 109, "magnetic_order": "none"}, "notes_on_the_results": {"notes": ["Every transition is moved up by 1.24 eV, which makes the least direct gap 8.05 eV, as in HSE06. The band gap in HSE06 is 8.03 eV, and without phonons nothing is absorbed between the two.", "The transition across r²SCAN's least direct gap, at Γ, is weak: its Kane energy 2|p|²/m is 0.19 eV, as a mean over polarisations. The first transition at that point whose mean Kane energy is 1 eV or more lies 0.35 eV higher.", "Direct absorption that is under 1 per μm, but can still matter in a thick piece, begins at the least direct gap of 8.05 eV.", "Some polarisation reaches 1 per μm at 8.25 eV, and at 8.41 eV all of them do, a spread of 0.17 eV. The first polarisation lies perpendicular to the bc plane and the last at 12° from c, 78° apart.", "Up to 15 eV, the mean ε₂, smoothed by 0.1 eV, has peaks of 1.1 at 9.5 eV, 2.3 at 10.5 eV, 1.7 at 11.3 eV and 2.4 at 14.3 eV."]}, "run_times": {"this_property": ["HSE06 single point with band energies (16 atoms, 18 k-points, bands at 5 k-points): 24 s on 16 vCPUs (Intel Xeon).", "r²SCAN single point with independent-particle optics (16 atoms, 48 k-points, 168 bands, k·p interpolation between the k-points): 3.5 min on 4 vCPUs (Intel Xeon).", "r²SCAN single point with independent-particle optics (16 atoms, 48 k-points, 1 k-point for the optics, 73 empty bands): 70 s on 4 vCPUs (Intel Xeon).", "Together these used 25 vCPU-minutes."]}}